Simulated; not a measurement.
{"formula": "KLiBeH4", "space_group": "P2_1/m", "property": "refractive index and optical absorption", "method": {"name": "r²SCAN by independent particles, moved to HSE06's gap, without excitons, local fields, phonons or spin–orbit coupling", "program": "dft", "known_error": "In our tests on 54 crystals with direct gaps over 1.2 eV, it missed the refractive index measured below the gap by 3% on average, while Abbe numbers were about a quarter too high, and absorption near the edge was often only half the measured."}, "notes": ["The onsets share the error of HSE06's gap. In our tests on 19 crystals other than halides to which it gave over 6 eV, HSE06 missed the measured gap, mostly an edge of absorption, by 0.65 eV on average, and was usually too narrow.", "Coordinates of k are in the reciprocal axes of the conventional cell.", "The remaining notes are on the crystal's structure and ground state.", "The gap in r²SCAN is typically 20 to 30% too narrow, by our tests."], "values": {"refractive_index_at_long_wavelengths": 1.67, "electronic_permittivity": 2.79, "refractive_index_at_589_nm": 1.7, "refractive_index_at_589_nm_by_polarisation": {"at 26° from c": 1.69, "at 40° from a": 1.7, "along b": 1.72}, "birefringence_at_long_wavelengths": 0.022, "birefringence_at_589_nm": 0.025, "abbe_number": 32, "onset_of_direct_absorption_at_1_per_μm_eV": 6.21, "onset_above_band_gap_eV": 0.02, "onset_of_direct_absorption_at_10_per_μm_eV": 6.34, "direct_absorption_at_589_nm_per_μm": 0, "efficiency_of_an_ideal_solar_cell_0.5_μm_thick_by_direct_absorption_percent": 0.0}, "structure": {"cell": {"a": 4.533, "b": 5.207, "c": 6.83, "beta": 103.61}, "sites": [["K", "2e", 0.241, 0.25, 0.1129], ["Li", "2e", 0.8235, 0.25, 0.5148], ["Be", "2e", 0.3551, 0.25, 0.6865], ["H", "2e", 0.4069, 0.25, 0.4914], ["H", "2e", 0.6291, 0.25, 0.8416], ["H", "4f", 0.1694, 0.0271, 0.7047]], "relaxed_in": "r²SCAN", "starting_structure": "a calculated one from the Alexandria database"}, "ground_state": {"method": "r²SCAN", "program": "dft", "energy_above_hull_meV_per_atom": 10, "magnetic_order": "none"}, "notes_on_the_results": {"notes": ["Every transition is moved up by 0.62 eV, which makes the least direct gap 6.21 eV, as in HSE06. That is also its band gap, to within 0.02 eV.", "The transition across r²SCAN's least direct gap, at a point near k = (0.2, 0.17, 0), is allowed: its Kane energy 2|p|²/m is 1.72 eV, as a mean over polarisations.", "Some polarisation reaches 1 per μm at 6.21 eV, and at 6.41 eV all of them do, a spread of 0.21 eV. The first polarisation lies along b and the last at 3° from a, 90° apart.", "Up to 13 eV, the mean ε₂, smoothed by 0.1 eV, has a peak of 7.2 at 7.6 eV."]}, "run_times": {"this_property": ["HSE06 single point with band energies (14 atoms, 36 k-points, bands at 10 k-points): 16 s on 16 vCPUs (Intel Xeon).", "r²SCAN single point with independent-particle optics (14 atoms, 112 k-points, 58 bands, k·p interpolation between the k-points): 39 s on 4 vCPUs (Intel Xeon).", "r²SCAN single point with independent-particle optics (14 atoms, 112 k-points, 1 k-point for the optics, 27 empty bands): 10 s on 4 vCPUs (Intel Xeon).", "Together these used 7.5 vCPU-minutes."]}}